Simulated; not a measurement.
{"formula": "ScAl7N8", "space_group": "Cm", "property": "a dopant's or impurity's charge states, levels and formation energy", "of": {"defect": "Si on Al's site", "site": ["Al", "4b", 0.2545, 0.253, 0.5017]}, "series": ["Guests on Al's site in ScAl7N8 (Cm)", "Si on Al's site in different crystals"], "results": {"r²SCAN": {"method": {"name": "r²SCAN supercell at one k-point, searched from several starting structures in PBEsol, corrected for its size, and set against HSE06's band edges, with the energies of the states that are stable or nearly so from a larger supercell of 128 atoms", "program": "VASP 6.6.1 for the supercells and the alignment of the band edges, and our DFT code for the host's permittivities, gap in HSE06 and competing phases, with our own scripts for the search, the relaxations and the size correction", "known_error": "As it's run here, 16 levels of single donors were 0.12 eV from measured ones on average, or 39% of their mean depth. It gave no value for 4 more, which may be the harder ones. The tests of the method as it's run here weren't blind: the calculation, and our rules for which values count, were refined after results on those cases had been seen, though nothing was fitted to them. With earlier builds and no larger supercell, a blind test missed our pass mark on 20 donors, whose depths were 0.15 eV from measured ones on average (75% of the mean depth). Formation energies were checked only for 8 interstitial 3d metals in Si, and were 0.43 eV (16%) from measured ones on average, and mostly too low.", "formation_energies": "They are VASP's, all lowered by 0.04 eV, which is our DFT code's difference from it on single points at a charge of +1, each with its own elements. That is because VASP's PAW files here are lighter."}, "values": {"host_band_gap_in_HSE06_eV": 5.35, "stable_charges": [1, 0], "further_charges_may_be_stable": true, "transition_levels": [{"charges": "+1/0", "above_valence_band_eV": null, "below_conduction_band_eV": null}], "formation_energy_with_fermi_level_at_valence_band_top_eV": {"+1": -3.25, "0": null, "-1": 7.22, "-2": 12.92}, "formation_energy_with_fermi_level_in_mid_gap_eV": -0.58, "growth_for_these_energies": {"favours_the_defect": "most", "chemical_potentials_from_elements_at_0_K_eV": {"Si": 0.0, "Al": -1.02}, "in_equilibrium_with": ["the phases into which the crystal would decompose, in its place", "elemental Si", "solid Si₃N₄ from the Materials Project", "solid AlN from the Materials Project"]}, "unpaired_electrons": {"+1": 0, "0": 1}}, "bader_charges": {"method": "Bader's partition of r²SCAN's density in our DFT code, on VASP's structures and spins, in units of e. They are usually much smaller than formal charges.", "by_the_cell's_charge": {"+1": {"guest": 3.15, "atom_that_it_replaces": 2.5, "nearest_neighbours": [{"element": "N", "count": 4, "mean_charge": -2.41, "in_the_perfect_crystal": -2.42}]}}}, "second_code": {"method": "Our DFT code repeated the stable states in r²SCAN as single points on VASP's structures and spins, with its own PAW files and its own energies of the elements. It then searched each for a lower electronic state, with the spin free and the atoms held. The structures, the band edges, any change in a larger supercell and any hydrogen-like estimate are taken from the first calculation, so those aren't checked. For a localised carrier only the closed shell at its structure was repeated, since its energy is taken from that.", "formation_energy_from_the_elements_in_mid_gap": {"VASP_eV": 0.49, "dft_eV": 0.45, "difference_as_percent": -8.4}, "search_by_charge": {"+1": "It found no state more than 0.05 eV lower."}}}, "HSE06": {"method": {"name": "HSE06 supercell at one k-point, with the atoms relaxed from where r²SCAN left them after a search in PBEsol, and corrected for its size, with r²SCAN's changes of energy in a larger supercell of 128 atoms", "program": "Our DFT code, after the semilocal runs in VASP 6.6.1, with our own scripts for the search, the relaxations and the size correction", "known_error": "As it's run here, 19 levels of single donors were 0.10 eV from measured ones on average, or 32% of their mean depth. It gave no value for 1 more, which may be the harder ones. The tests of the method as it's run here weren't blind: the calculation, and our rules for which values count, were refined after results on those cases had been seen, though nothing was fitted to them. With an earlier build of VASP, no larger supercell and the atoms held, a blind test missed our pass mark on 20 donors, whose depths were 0.13 eV from measured ones on average (59% of the mean depth)."}, "values": {"host_band_gap_eV": 5.35, "stable_charges": [1, 0, -1], "further_charges_may_be_stable": true, "transition_levels": [{"charges": "+1/0", "above_valence_band_eV": 5.15, "below_conduction_band_eV": 0.19}, {"charges": "0/-1", "above_valence_band_eV": 5.23, "below_conduction_band_eV": 0.11}], "capture_of_a_carrier": {"charge_before": 0, "captures": "hole", "zero_phonon_line_eV": 5.15, "relaxation_energy_eV": 1.23, "mean_phonon_energy_meV": 76, "huang_rhys_factor": 16.1, "classical_barrier_to_nonradiative_capture_eV": 3.13, "emission_peak_if_radiative_eV": 3.92, "emission_width_at_300_K_eV": 0.76}}}, "DD-RSH-CAM": {"method": {"name": "DD-RSH-CAM supercell at one k-point, with the atoms relaxed from where r²SCAN left them after a search in PBEsol, and corrected for its size, with r²SCAN's changes of energy in a larger supercell of 128 atoms", "program": "Our DFT code, after the semilocal runs in VASP 6.6.1, with our own scripts for the search, the relaxations and the size correction", "known_error": "As it's run here, 20 levels of single donors were 0.15 eV from measured ones on average, or 50% of their mean depth, and mostly too deep. The tests of the method as it's run here weren't blind: the calculation, and our rules for which values count, were refined after results on those cases had been seen, though nothing was fitted to them. With an earlier build of VASP, no larger supercell and the atoms held, a blind test missed our pass mark on 17 donors, whose depths were 0.19 eV from measured ones on average (79% of the mean depth)."}, "values": {"host_band_gap_eV": 6.0, "stable_charges": [1, 0, -1], "further_charges_may_be_stable": true, "transition_levels": [{"charges": "+1/0", "above_valence_band_eV": 5.74, "below_conduction_band_eV": 0.26}, {"charges": "0/-1", "above_valence_band_eV": 5.83, "below_conduction_band_eV": 0.17}], "capture_of_a_carrier": {"charge_before": 0, "captures": "hole", "zero_phonon_line_eV": 5.74, "relaxation_energy_eV": 1.27, "mean_phonon_energy_meV": 77, "huang_rhys_factor": 16.4, "classical_barrier_to_nonradiative_capture_eV": 3.95, "emission_peak_if_radiative_eV": 4.48, "emission_width_at_300_K_eV": 0.78}}}}, "agreement": "The functionals r²SCAN, HSE06 and DD-RSH-CAM agree that this defect can turn positive (a donor level), but not on whether it can also turn negative (an acceptor level): in r²SCAN it is stable at a charge of +1 and 0; in HSE06 and DD-RSH-CAM at +1, 0 and −1. A level counts here however deep it is, and needn't dope the crystal. Further charges may be stable in each. Of the levels that can be compared, (0/−1) differs most: HSE06 and DD-RSH-CAM put it 98% and 97% of the way up their gaps, and differ by 1% of the gap. Levels that aren't settled in r²SCAN are left out of this comparison, and may differ more. These results aren't independent: the hybrids start from r²SCAN's structures and spins, or from each other's, and try no other charge, and r²SCAN takes HSE06's band edges.", "formation_energy_from_the_elements_in_mid_gap": {"about": "The guest comes from its element at 0 K, and any atom that it replaces returns to its own, so no compound limits their chemical potentials. The Fermi level is in the middle of HSE06's gap, and each method has its own lowest charge there. The elements have r²SCAN's structures and magnetic orders in each method, but for weak moments and moves worth under 0.05 eV, and any change that r²SCAN found in a larger supercell is added in each. Unless it's noted otherwise, the r²SCAN and rev-vdW-DF2 values are VASP's, shifted by our DFT code's difference from it on single points in r²SCAN. The HSE06 value comes from the same code and supercells as its levels, with no dispersion forces. The rev-vdW-DF2 value comes from single points in VASP on r²SCAN's structures and spins, at each charge within 0.5 eV of the lowest in r²SCAN. HSE06's and rev-vdW-DF2's formation energies haven't been checked against measurements.", "r²SCAN": {"program": "VASP, shifted towards our DFT code", "charge": 1, "energy_eV": 0.45}, "HSE06": {"program": "our DFT code", "charge": 1, "energy_eV": 0.4, "by_charge_with_fermi_level_at_valence_band_top_eV": {"+1": -2.27, "0": 2.88, "−1": 8.11}}, "rev-vdW-DF2": {"program": "VASP, shifted towards our DFT code", "charge": 1, "energy_eV": 0.46}, "agreement": {"on_the_sign": "they agree", "spread_eV": 0.06, "spread_as_percent_of_the_mean_size": 14}}, "explaining_quantities": {"about": "These are for the first supercell, and the charges that came out stable, except those whose energy is only an estimate. Each functional relaxes from the last one's structure, and stops once it's predicted to gain under 8 meV more (16 in r²SCAN, after its first step), so distances may be a few hundredths of an Å off its own minimum, or still the last one's. One k-point can split bonds that should be equal, by as much as 6% for a soft centre in a narrow gap, and so a splitting of that size doesn't show a real distortion. A guest's move off its site may be false too. Orbitals are Kohn–Sham ones at the supercell's one k-point, which misses the band edges, and count from that functional's own valence-band top with no correction for the cell's charge, so they aren't transition levels. The nearest atoms needn't all be bonded.", "host_band_edges_on_r²SCAN's_structure_with_the_mean_potentials_aligned": {"r²SCAN": {"valence_band_top_eV": 0.0, "conduction_band_bottom_eV": 4.67}, "HSE06": {"valence_band_top_eV": -0.62, "conduction_band_bottom_eV": 4.72}}, "host_static_permittivity_in_r²SCAN_principal_values": [8.4, 8.5, 10.1], "r²SCAN": {"moments_and_shares": "within VASP's atomic spheres", "nearest_atoms_of_the_replaced_atom_Å": {"N": [1.87, 1.87, 1.91, 1.92]}, "by_charge": {"+1": {"no_atom_moved_in_this_functional": true, "nearest_atoms_Å": {"N": [1.75, 1.76, 1.79, 1.8]}, "guest_off_its_site_Å": 0.01, "largest_move_of_a_host_atom_Å": 0.13, "the_cell's_moment_μB": 0, "highest_filled_orbital": {"eV": -0.08, "percent_on_the_guest": 0}, "lowest_empty_orbital": {"eV": 5.06, "percent_on_the_guest": 3}}, "0": {"is_settled": false, "nearest_atoms_Å": {"N": [1.78, 1.82, 1.83, 1.84]}, "guest_off_its_site_Å": 0.17, "largest_move_of_a_host_atom_Å": 0.19, "percent_of_the_trapped_carrier_on_the_guest": 9}}}, "HSE06": {"moments_and_shares": "Hirshfeld's and Voronoi's, in our DFT code", "nearest_atoms_of_the_replaced_atom_Å": {"N": [1.87, 1.87, 1.91, 1.92]}, "by_charge": {"+1": {"no_atom_moved_in_this_functional": true, "nearest_atoms_Å": {"N": [1.75, 1.76, 1.79, 1.8]}, "guest_off_its_site_Å": 0.01, "largest_move_of_a_host_atom_Å": 0.13, "the_cell's_moment_μB": 0, "highest_filled_orbital": {"eV": -0.1, "percent_on_the_guest": 0}, "lowest_empty_orbital": {"eV": 5.93, "percent_on_the_guest": 4}}, "0": {"nearest_atoms_Å": {"N": [1.77, 1.82, 1.82, 1.83]}, "guest_off_its_site_Å": 0.15, "largest_move_of_a_host_atom_Å": 0.18, "the_cell's_moment_μB": 1, "moment_on_the_guest_μB": 0.17, "highest_filled_orbital": {"eV": 4.24, "percent_on_the_guest": 17}, "lowest_empty_orbital": {"eV": 6.0, "percent_on_the_guest": 3}}, "-1": {"nearest_atoms_Å": {"N": [1.84, 1.87, 1.87, 2.04]}, "guest_off_its_site_Å": 0.4, "largest_move_of_a_host_atom_Å": 0.25, "the_cell's_moment_μB": 0, "highest_filled_orbital": {"eV": 3.8, "percent_on_the_guest": 24}, "lowest_empty_orbital": {"eV": 6.03, "percent_on_the_guest": 4}}}}, "DD-RSH-CAM": {"moments_and_shares": "Hirshfeld's and Voronoi's, in our DFT code", "nearest_atoms_of_the_replaced_atom_Å": {"N": [1.87, 1.87, 1.91, 1.92]}, "by_charge": {"+1": {"no_atom_moved_in_this_functional": true, "nearest_atoms_Å": {"N": [1.75, 1.76, 1.79, 1.81]}, "guest_off_its_site_Å": 0.01, "largest_move_of_a_host_atom_Å": 0.13, "the_cell's_moment_μB": 0, "highest_filled_orbital": {"eV": -0.12, "percent_on_the_guest": 0}, "lowest_empty_orbital": {"eV": 6.81, "percent_on_the_guest": 3}}, "0": {"nearest_atoms_Å": {"N": [1.77, 1.81, 1.82, 1.83]}, "guest_off_its_site_Å": 0.15, "largest_move_of_a_host_atom_Å": 0.18, "the_cell's_moment_μB": 1, "moment_on_the_guest_μB": 0.17, "highest_filled_orbital": {"eV": 4.46, "percent_on_the_guest": 17}, "lowest_empty_orbital": {"eV": 6.85, "percent_on_the_guest": 4}}, "-1": {"nearest_atoms_Å": {"N": [1.84, 1.86, 1.86, 2.04]}, "guest_off_its_site_Å": 0.4, "largest_move_of_a_host_atom_Å": 0.25, "the_cell's_moment_μB": 0, "highest_filled_orbital": {"eV": 4.0, "percent_on_the_guest": 25}, "lowest_empty_orbital": {"eV": 6.93, "percent_on_the_guest": 4}}}}}, "structure": {"host": {"relaxed_in": "r²SCAN", "relaxed_by": "our DFT code", "cell": {"a": 10.037, "b": 6.322, "c": 7.426, "beta": 132.42}, "sites": [["Sc", "2a", 0, 0, 0], ["Al", "2a", 0.0914, 0, 0.6677], ["Al", "2a", 0.5068, 0, 0.0055], ["Al", "2a", 0.5827, 0, 0.6645], ["Al", "4b", 0.2545, 0.253, 0.5017], ["Al", "4b", 0.3413, 0.2476, 0.1728], ["N", "2a", 0.2063, 0, 1.0004], ["N", "2a", 0.2828, 0, 0.6684], ["N", "2a", 0.7005, 0, 0.0034], ["N", "2a", 0.7621, 0, 0.6476], ["N", "4b", 0.0329, 0.2643, 0.1804], ["N", "4b", 0.4455, 0.2523, 0.5034]], "starting_structure": "an ordered model of a disordered alloy, made by putting other elements into a structure from the Materials Project or the Crystallography Open Database and relaxing it with the learned potential PET-OMat"}, "defect_in_r²SCAN": {"supercell_vectors_Å": [[-5.012, 6.322, 5.48], [5.012, 6.322, -5.48], [-5.026, 6.322, -5.484]], "the_16_nearest_atoms_from_the_guest_by_charge_Å": {"+1": [["N", -0.59, 0.06, -1.65], ["N", -0.63, 1.46, 0.75], ["N", 1.79, -0.01, 0.02], ["N", -0.53, -1.5, 0.85], ["Al", -2.51, -0.01, -1.78], ["Al", 2.46, -1.62, 0.91], ["Al", 2.5, -0.04, -1.81], ["Al", -2.49, -1.59, 0.9], ["Al", -2.56, 1.54, 0.89], ["Al", 0.0, 3.11, 0.0], ["Al", 2.53, 1.57, 0.92], ["Al", 0.0, 1.56, -2.7], ["N", -3.13, -0.04, 0.01], ["Sc", -0.04, 1.55, 2.74], ["Sc", -0.05, -1.61, -2.74], ["Al", 0.01, -1.58, 2.77]], "0, not settled": [["N", -0.73, 1.53, 0.54], ["N", 1.81, -0.03, -0.18], ["N", -0.61, -1.6, 0.66], ["N", -0.59, 0.04, -1.75], ["Sc", -0.05, 1.43, 2.5], ["Al", -0.01, -1.53, 2.56], ["Al", 2.44, -1.64, 0.73], ["Al", 2.51, 1.54, 0.75], ["Al", -2.53, -1.63, 0.73], ["Al", -2.62, 1.54, 0.72], ["Al", -0.04, 3.12, -0.18], ["Al", -2.51, -0.03, -1.92], ["N", -3.17, -0.06, -0.15], ["Al", 2.48, -0.06, -1.99], ["Al", -0.03, 1.53, -2.83], ["Al", -0.03, -3.24, -0.19]]}}}, "notes": {"on all the methods": ["Charges from +1 to −3 were calculated, in a supercell of 64 atoms whose images lie 9.8 Å apart. There, at one mean-value k-point, away from Γ, VASP relaxed 112 defect structures with PBEsol, and then, with r²SCAN, the best at each charge that the defect held. A relaxation stops, often at its first step in the second functional, once it is predicted to gain under 4 meV more in the first or 8 meV in the second (16 after its first step), and that gain is counted. One that runs out of steps may have up to 50 meV left. The size correction (after Kumagai and Oba) uses a static permittivity of 8.4 to 10.1 by axis. Of the structures in PBEsol, 28 began from random distortions on the reported site, at charges of +1, 0 and −1. Where PBEsol left other forms near the best there, the lowest few were relaxed in r²SCAN too. Last, eight in PBEsol began from the best structure of a nearby charge. That stage found no clearly lower state that is counted. Each of three sites of Al had its own search through the charges. The numbers here are for the site Al4, on which the defect costs least in r²SCAN, to within 0.05 eV, at a charge of 0. Of the five sites that Al has, only three were calculated.", "The levels on the other sites are only for information, and are from r²SCAN's energies in the first supercell, counted from HSE06's valence-band top. On Al2 it costs 0.19 eV more in mid-gap, and has (+1/0) at 4.75 eV. On Al1 it costs 0.25 eV more in mid-gap, and has (+1/0) at 4.92 eV.", "Only the nearest neighbours are listed, so longer bonds may be left out.", "An element's sites are numbered in the order in which the structure lists them.", "Every value leaves out spin–orbit coupling, which in r²SCAN hardly changes the host's gap.", "The host was relaxed with its symmetry kept. On a coarser k-mesh that both codes took, VASP's gap with the supercell's PAW files differs from our DFT code's in HSE06 by −0.011 eV (−0.2%), and in DD-RSH-CAM by −0.051 eV (−0.8%). The conduction-band bottom is set by our DFT code's gap, so depths below it from VASP's cells would change by as much against VASP's own.", "DD-RSH-CAM's share of exact exchange comes from the electronic permittivity in r²SCAN, and wasn't made self-consistent. Fitted to the screening in the random-phase approximation on r²SCAN's bands, its inverse range is 1.42 Å⁻¹.", "The search can still miss a lower structure. In 91 settled defects of a random sample, twelve further random starting structures at each charge that they held lowered the least energy at some Fermi level by over 0.1 eV in 11, in r²SCAN's first supercell. The median of those falls was 0.4 eV (17% of the gap), and the largest 1.9 eV. Counting unstable charges too, 27 of 424 states fell by over 0.1 eV. This record's values include no such further random structures.", "To scale any error here, 0.1 eV is 1.9% of this crystal's gap in HSE06. The tests and other runs of ours that the methods' notes cite mostly used earlier builds of the programs."], "on r²SCAN": ["Aligned by the mean electrostatic potential, HSE06's valence-band top lies 0.62 eV below r²SCAN's, and its conduction-band bottom 0.05 eV above r²SCAN's, whose gap is 4.67 eV with the supercell's settings. Unless it is said below, a deep level stays put while those edges move, so its depth changes by that edge's shift.", "With r²SCAN, VASP also relaxed the states that are stable or nearly so in a larger supercell, of 128 atoms whose images lie 11.9 Å apart, and corrected them likewise. That changed their energies by +0.01 eV at +1 and +0.02 eV at 0 with the electron trapped. The results include those changes, while the structures and the relaxation that follows a capture are the first cell's. Any other charge takes the change of the nearest one that was repeated without a trapped carrier. Counting from the valence-band top, the first cell alone gave (+1/0) at 4.74 eV. Not all of that is settled.", "It isn't known whether the defect can turn negative.", "At a charge of +1, it has 4 N at 1.75 to 1.80 Å, where Al had 4 N at 1.87 to 1.92 Å. At a charge of 0 the defect has the localised electron. 38% of its orbital is on one Sc, with 18% in all on two N and 9% on one Si nearby. The Sc's 5 bonds to N, of 2.01 to 3.01 Å, lengthen by between 0.01 and 0.09 Å.", "These energies put the crystal 84 meV per atom above its competing phases of other formulas, so it is taken as level with them, which narrows the chemical potentials' range or fixes them.", "The following capture's numbers are only for information, and aren't settled, since the energy of one of its two charges isn't. At a charge of 0 the defect can capture a hole from the valence-band top, which frees 4.74 eV. The atoms then move, by 1.7 amu^½ Å in mass-weighted distance, and give 1.29 eV to phonons, so the emission peaks at 3.45 eV. Of that relaxation, 0.25 eV is the correction for the cell's size, mostly for the ions' polarisation beyond it. The motion and its forces are only those within the cell. By the forces that set off that motion, the phonons' mean energy is 75 meV, and so the Huang–Rhys factor is 17. That makes the band 0.73 eV wide at half its height in the cold, and 0.78 eV at 300 K. The two states' parabolas cross 2.3 eV up, which is the classical barrier to capture without light. Any error in HSE06's gap passes into these energies.", "At a charge of 0 the electron is loosely trapped. In our tests such ones came out up to 1.1 eV deeper than in HSE06, so that charge's energy and levels aren't settled.", "These numbers aren't settled, and are only for information. With the Fermi level at the valence-band top, the formation energy came out at 1.50 eV at a charge of 0. A localised carrier's energy is from an orbital of the distorted cell without it, and moves with its band edge from r²SCAN to HSE06. Counted from the valence-band top, the runs put the level (+1/0) at 4.74 eV.", "With the Fermi level at the valence-band top, the formation energy is 18.66 eV at a charge of −3. By these runs that charge is never stable, and in a larger cell the defect may not keep it.", "N₂ is taken as no richer than at 1000 K and 1 bar, and all else is at 0 K. With the Fermi level less than 3.25 eV above the valence-band top its energy is below zero, so it would form until it had pushed the Fermi level back. No growth is in equilibrium with so unstable a crystal. ", "HSE06 often makes so wide a gap too narrow, by a few tenths of an eV or, in the widest, by over 2 eV, so levels may lie further from one edge or both than is given, and one just inside the true gap may be missed. The edges' error also passes into the formation energies of charged states, and of those with a shallow or localised carrier.", "The chemical potentials rest on energies at 0 K in r²SCAN, by our DFT code, of the elements, the host and any competing phases, each relaxed within its symmetry and searched for lower magnetic states in small cells. Those phases were picked from lists of known and predicted crystals by earlier calculations and learned potentials' estimates, so one may have been missed. Unmeasured cells that seem to be only the host with a little of the guest weren't counted."], "on HSE06": ["Our DFT code then relaxed the perfect cell and six of the defect's structures in HSE06, on the same lattice. The perfect cell's atoms moved by up to 0.01 Å, which gained 0.01 eV, and the defect's structures were given the same moves beforehand. The valence-band top and the gap of 5.35 eV are HSE06's by our DFT code for the crystal's own cell, whose atoms were relaxed likewise, but on a k-mesh and with its symmetry kept. That hardly changed the gap.", "At each structure's end our DFT code searched for a lower electronic state, with the net spin free. The atoms were held in that search, so it can miss a state that is lower only once they have moved. For the states that count it found none more than 0.03 eV lower.", "With r²SCAN, VASP also relaxed the states that are stable or nearly so in a larger supercell, of 128 atoms whose images lie 11.9 Å apart, and corrected them likewise. That changed their energies by +0.01 eV at +1 and +0.02 eV at 0. HSE06 wasn't run in that cell, and its energies at those charges are given the same changes. Any other charge takes the change of the nearest one that was repeated without a trapped carrier. Where its own electron is spread and not trapped, that state takes the change of the one without it.", "As the Fermi level rises through the gap, the defect's charge goes from +1 to 0, then −1. (+1/0) lies 5.15 eV above the valence-band top and 0.19 eV below the conduction-band bottom. (0/−1) lies 5.23 eV above the valence-band top and 0.11 eV below the conduction-band bottom.", "Counting from the valence-band top, the study from r²SCAN's energies, in the same gap, has (+1/0) at 4.74 eV. That study's energy at a charge of 0 isn't plain r²SCAN's, whose self-interaction tends to spread a carrier. The trapped electron's energy is taken from its orbital, as calculated in the same structure without that carrier. Not all of that study's levels are settled.", "At a charge of +1, it has 4 N at 1.75 to 1.80 Å, where Al had 4 N at 1.87 to 1.92 Å. At a charge of 0, with one unpaired electron and 53% of the atoms' spin on one Sc, one Si and one Al, it has 4 N at 1.77 to 1.83 Å, where Al had 4 N at 1.87 to 1.92 Å. At a charge of −1, it has 4 N at 1.84 to 2.04 Å, where Al had 4 N at 1.87 to 1.92 Å, and lies 0.4 Å off the site.", "At a charge of −3 it can rearrange, but the best such structure that was found misses being stable by 0.57 eV where it comes nearest: it has 3 N at 1.91 to 1.96 Å, where Al had 4 N at 1.87 to 1.92 Å (of which 1 N is now 3.03 Å away), and one N atom has moved 1.3 Å away from the defect's site.", "The defect's own relaxation in HSE06 gained 0.00 eV at +1, 0.01 eV at 0, 0.01 eV at −1, 0.01 eV at −2 and 0.01 eV at −3. With self-interaction taken out, the study in r²SCAN traps an electron 0.60 eV from the conduction-band bottom, at a charge of 0. Methods can differ by half an eV or more on such a carrier, even on one structure.", "At a charge of 0 the defect can capture a hole from the valence-band top, which frees 5.15 eV. The atoms then move, by 1.7 amu^½ Å in mass-weighted distance, and give 1.23 eV to phonons, so the emission peaks at 3.92 eV. Of that relaxation, 0.23 eV is the correction for the cell's size, mostly for the ions' polarisation beyond it. The motion and its forces are only those within the cell. By the forces that set off that motion, the phonons' mean energy is 76 meV, and so the Huang–Rhys factor is 16. That makes the band 0.72 eV wide at half its height in the cold, and 0.76 eV at 300 K. The two states' parabolas cross 3.1 eV up, which is the classical barrier to capture without light. Any error in HSE06's gap passes into these energies. Stiff modes rule the phonons' mean energy, so the Huang–Rhys factor is a lower bound. This hybrid's light, as it's calculated here, wasn't checked against measurement.", "No starting structure put a second electron into the first one's distortion, so a state with two may lie lower than any here, which would deepen its level or add one.", "The charge 0 is stable by only 0.04 eV, which is within this method's error, so it may not be stable at all. The level (0/−1) lies so near the conduction-band bottom that the charge −1 may not be stable. HSE06 often makes so wide a gap too narrow, by a few tenths of an eV or, in the widest, by over 2 eV, so levels may lie further from one edge or both than is given, and one just inside the true gap may be missed."], "on DD-RSH-CAM": ["Our DFT code then relaxed the perfect cell and seven of the defect's structures in DD-RSH-CAM, on the same lattice. The perfect cell's atoms moved by up to 0.01 Å, which gained 0.01 eV, and the defect's structures were given the same moves beforehand. The valence-band top and the gap of 6.00 eV are DD-RSH-CAM's by our DFT code for the crystal's own cell, whose atoms were relaxed likewise, but on a k-mesh and with its symmetry kept. That hardly changed the gap. DD-RSH-CAM's share of exact exchange falls from 100% at short range to 22% at long range, which is the inverse of the crystal's electronic permittivity, and is half way between at 0.3 Å.", "At each structure's end our DFT code searched for a lower electronic state, with the net spin free. The atoms were held in that search, so it can miss a state that is lower only once they have moved. For the states that count it found none more than 0.03 eV lower.", "With r²SCAN, VASP also relaxed the states that are stable or nearly so in a larger supercell, of 128 atoms whose images lie 11.9 Å apart, and corrected them likewise. That changed their energies by +0.01 eV at +1 and +0.02 eV at 0. DD-RSH-CAM wasn't run in that cell, and its energies at those charges are given the same changes. Any other charge takes the change of the nearest one that was repeated without a trapped carrier. Where its own electron is spread and not trapped, that state takes the change of the one without it.", "As the Fermi level rises through the gap, the defect's charge goes from +1 to 0, then −1. (+1/0) lies 5.74 eV above the valence-band top and 0.26 eV below the conduction-band bottom. (0/−1) lies 5.83 eV above the valence-band top and 0.17 eV below the conduction-band bottom.", "Counting from the valence-band top, the study from r²SCAN's energies, in HSE06's gap of 5.3 eV, has (+1/0) at 4.74 eV. That puts (+1/0) 0.60 eV below HSE06's conduction-band bottom. That study's energy at a charge of 0 isn't plain r²SCAN's, whose self-interaction tends to spread a carrier. The trapped electron's energy is taken from its orbital, as calculated in the same structure without that carrier. Not all of that study's levels are settled.", "At a charge of +1, it has 4 N at 1.75 to 1.81 Å, where Al had 4 N at 1.87 to 1.93 Å. At a charge of 0, with one unpaired electron and 52% of the atoms' spin on one Sc, one Si and one Al, it has 4 N at 1.77 to 1.83 Å, where Al had 4 N at 1.87 to 1.93 Å. At a charge of −1, it has 4 N at 1.84 to 2.04 Å, where Al had 4 N at 1.87 to 1.93 Å, and lies 0.4 Å off the site.", "At a charge of −3 it can rearrange, but the best such structure that was found misses being stable by 0.36 eV where it comes nearest: it has 3 N at 1.91 to 1.96 Å, where Al had 4 N at 1.87 to 1.93 Å (of which 1 N is now 3.05 Å away), and one N atom has moved 1.3 Å away from the defect's site.", "The defect's own relaxation in DD-RSH-CAM gained 0.00 eV at +1, 0.01 eV at 0, 0.01 eV at −1, 0.01 eV at −2 and 0.02 eV at −3. With self-interaction taken out, the study in r²SCAN traps an electron 0.60 eV from the conduction-band bottom, at a charge of 0. Methods can differ by half an eV or more on such a carrier, even on one structure.", "At a charge of 0 the defect can capture a hole from the valence-band top, which frees 5.74 eV. The atoms then move, by 1.7 amu^½ Å in mass-weighted distance, and give 1.27 eV to phonons, so the emission peaks at 4.48 eV. Of that relaxation, 0.24 eV is the correction for the cell's size, mostly for the ions' polarisation beyond it. The motion and its forces are only those within the cell. By the forces that set off that motion, the phonons' mean energy is 77 meV, and so the Huang–Rhys factor is 16. That makes the band 0.74 eV wide at half its height in the cold, and 0.78 eV at 300 K. The two states' parabolas cross 3.9 eV up, which is the classical barrier to capture without light. Any error in DD-RSH-CAM's gap passes into these energies. Stiff modes rule the phonons' mean energy, so the Huang–Rhys factor is a lower bound. This hybrid's light, as it's calculated here, wasn't checked against measurement.", "No starting structure put a second electron into the first one's distortion, so a state with two may lie lower than any here, which would deepen its level or add one.", "The charge 0 is stable by only 0.04 eV, which is within this method's error, so it may not be stable at all."]}, "run_times": ["HSE06 single point, with a search for lower states, in our DFT code, 2 runs (64 atoms): 49 to 113 s each on 8 vCPUs (AMD EPYC).", "HSE06 relaxation, with a search for lower states, in our DFT code, 7 runs (64 atoms): 65 to 919 s each on 8 vCPUs (AMD EPYC, Intel Xeon).", "HSE06 band edges of the host in our DFT code (16 atoms): 15 s on 16 vCPUs (AMD EPYC).", "HSE06 relaxation of the host's own cell in our DFT code (16 atoms): 73 s on 8 vCPUs (Intel Xeon).", "HSE06 band edges of the host in our DFT code (16 atoms): 43 s on 8 vCPUs (AMD EPYC).", "DD-RSH-CAM single point, with a search for lower states, in our DFT code, 2 runs (64 atoms): 133 to 198 s each on 8 vCPUs (AMD EPYC, Intel Xeon).", "DD-RSH-CAM relaxation, with a search for lower states, in our DFT code, 8 runs (64 atoms): 95 to 843 s each on 8 vCPUs (AMD EPYC, Intel Xeon).", "DD-RSH-CAM band edges of the host in our DFT code (16 atoms): 23 s on 16 vCPUs (AMD EPYC).", "DD-RSH-CAM relaxation of the host's own cell in our DFT code (16 atoms): 127 s on 8 vCPUs (Intel Xeon).", "DD-RSH-CAM band edges of the host in our DFT code (16 atoms): 192 s on 8 vCPUs (Intel Xeon).", "HSE06 single point of a reference in our DFT code, 2 runs (1 to 2 atoms): 12 to 13 s each on 8 vCPUs (AMD EPYC).", "r²SCAN single point, with a search for lower states, in our DFT code, 3 runs (64 atoms): 20 to 35 s each on 8 vCPUs (AMD EPYC, Intel Xeon).", "r²SCAN single point of a reference in our DFT code, 2 runs (1 to 2 atoms): 3 s each on 8 vCPUs (AMD EPYC)."]}